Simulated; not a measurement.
{"material": "amorphous HfO₂ on SiGe₃", "family": "amorphous insulators on silicon, germanium and other cubic channels", "design": {"channel": "SiGe3", "host": "Hf", "guest": null, "share": 0.4, "nitrogen": 0}, "what": "one periodic stack of amorphous HfO₂ and SiGe₃(001), with two interfaces", "formula": "Hf39Ge64O94Si24", "method": "A stack is periodic, with two abrupt interfaces on SiGe₃(001), and has no native oxide, interlayer, hydrogen or fixed charge. The insulator has just enough extra anions to take the electrons of the faces' cut bonds. The channel is an unstrained, ordered cell of eight atoms, and not a random alloy. The insulator was melted and quenched between the faces by the learned potential PET-MAD, with every mass set to 25 u, under restraints that keep the channel whole, its back bonds free of anions, the anions apart and the film unpolarised. Then r²SCAN relaxed it for up to about eight steps at one k-point, with the channel's inner planes held, and lined up the two sides by the potentials at their atoms. The insulator's edges are medians over 6 cells of the glass alone, which PET-MAD quenched and r²SCAN relaxed. They are from PBE0 with 1/ε∞ of exact exchange, in one snapshot of PET-MAD's zero-point and 300 K vibrations. The channel's edges are HSE06's at r²SCAN's lattice, with the valence edge raised as spin–orbit coupling raises r²SCAN's. The code is our DFT code, but for the channel's lattice and spin–orbit shift and the glass's ε∞, which are VASP's.", "check_against_measurements": {"summary": "This method failed its check, against internal photoemission from one group on 12 channels and photoemission from seven groups on silicon. Between channels, a change in the insulator's conduction edge over the channel's valence edge was 0.68 eV off (root mean square), where 0.5 was allowed and predicting no change gives 0.70. A change of insulator was 0.69 eV off for electrons, against 0.64, and 0.87 for holes, against 0.92. Without silica, both were about twice as far off as predicting no change. Against internal photoemission, the conduction edges of insulators other than silica lay 0.5 eV too low on silicon, on average, and 0.5 eV too high on germanium. Barriers for holes were 0.7 eV too high on average, and Al₂O₃'s and HfO₂'s on silicon 0.9 to 2.3 eV too high. Nine of the alloy channels weren't compared, SiGe among them. The channel's gap, which the barrier for electrons subtracts, is unchecked, as are the density, the permittivity and the bonds.", "properties": {}}, "caveats": ["The potential feels no long-range field, and it sets where the ions near the interface end up, and so the interface's dipole. Melting eight pairs again in r²SCAN moved their mean barriers by up to 0.7 eV, and the standard errors leave that out.", "A stack has a gap if r²SCAN gives it over 0.3 eV at its one k-point. The others are averaged in, and the mean is unsound if they are the majority.", "By our own rule, a cell is partly crystallised if its cations' strongest Bragg peak is over half a perfect crystal's. Glassy ones have 0.15 to 0.4 of it, and some lie between.", "The hybrid's gaps of these glasses can miss those of real films by about 2 eV either way. Silica's is 9.9 eV against a measured 8.9 (Afanas'ev and Stesmans, 2000)."], "this_stack": {"electron_barrier_ev": 2.109, "hole_barrier_ev": 3.304, "r2scan_gap_at_one_k_point_ev": 1.145}, "mean_of_all_stacks": {"electron_barrier_ev": 2.486, "hole_barrier_ev": 2.929, "percent_with_a_gap": 100.0}, "partly_crystallised": false, "strongest_bragg_peak_of_the_cations": 0.254, "mean_atom_of_the_channel_faces": {"bonds_to_insulator_anions": 2.0, "bonds_to_insulator_cations": 0.0, "bonds_along_the_face": 0.0, "share_with_under_four_bonds": 0.0}, "largest_force_left_ev_angstrom": 0.122, "quench_ps": 13.8, "structure_from_learned_potential": {"lattice_angstrom": [[11.229, 0.0, 0.0], [0.0, 11.229, 0.0], [0.0, 0.0, 30.672]], "sites_fractional": [["Ge", 0.0001, 0.0331, 0.4611], ["Ge", 0.2277, 0.2275, 0.4512], ["Ge", 0.0128, 0.4721, 0.466], ["Ge", 0.2695, 0.7784, 0.46], ["Ge", 0.4882, 0.9747, 0.451], ["Ge", 0.7763, 0.283, 0.4588], ["Ge", 0.5341, 0.5155, 0.4545], ["Ge", 0.7263, 0.7397, 0.4563], ["Ge", 0.376, 0.1203, 0.4095], ["Ge", 0.3712, 0.622, 0.4155], ["Ge", 0.8656, 0.1302, 0.4108], ["Ge", 0.8865, 0.6225, 0.42], ["Si", 0.125, 0.3735, 0.4085], ["Si", 0.1223, 0.8853, 0.4161], ["Si", 0.6439, 0.3869, 0.4081], ["Si", 0.6225, 0.8661, 0.4053], ["Si", 0.2459, 0.9985, 0.3668], ["Si", 0.2502, 0.4996, 0.3675], ["Si", 0.7473, 0.9984, 0.3663], ["Si", 0.7641, 0.5089, 0.3664], ["Ge", 0.9974, 0.2503, 0.3653], ["Ge", 0.0034, 0.753, 0.3706], ["Ge", 0.5068, 0.2552, 0.368], ["Ge", 0.4932, 0.7425, 0.3651], ["Ge", 0.1264, 0.1236, 0.3203], ["Ge", 0.3736, 0.3764, 0.3203], ["Ge", 0.1264, 0.6236, 0.3203], ["Ge", 0.3736, 0.8764, 0.3203], ["Ge", 0.6264, 0.1236, 0.3203], ["Ge", 0.8736, 0.3764, 0.3203], ["Ge", 0.6264, 0.6236, 0.3203], ["Ge", 0.8736, 0.8764, 0.3203], ["Ge", 0.0014, 0.9986, 0.2736], ["Ge", 0.2486, 0.2514, 0.2736], ["Ge", 0.0014, 0.4986, 0.2736], ["Ge", 0.2486, 0.7514, 0.2736], ["Ge", 0.5014, 0.9986, 0.2736], ["Ge", 0.7486, 0.2514, 0.2736], ["Ge", 0.5014, 0.4986, 0.2736], ["Ge", 0.7486, 0.7514, 0.2736], ["Ge", 0.3736, 0.1236, 0.2278], ["Ge", 0.3736, 0.6236, 0.2278], ["Ge", 0.8736, 0.1236, 0.2278], ["Ge", 0.8736, 0.6236, 0.2278], ["Si", 0.1264, 0.3764, 0.2278], ["Si", 0.1264, 0.8764, 0.2278], ["Si", 0.6264, 0.3764, 0.2278], ["Si", 0.6264, 0.8764, 0.2278], ["Si", 0.2486, 0.9986, 0.1831], ["Si", 0.2486, 0.4986, 0.1831], ["Si", 0.7486, 0.9986, 0.1831], ["Si", 0.7486, 0.4986, 0.1831], ["Ge", 0.0014, 0.2514, 0.183], ["Ge", 0.0014, 0.7514, 0.183], ["Ge", 0.5014, 0.2514, 0.183], ["Ge", 0.5014, 0.7514, 0.183], ["Ge", 0.1264, 0.1236, 0.1373], ["Ge", 0.3736, 0.3764, 0.1373], ["Ge", 0.1264, 0.6236, 0.1373], ["Ge", 0.3736, 0.8764, 0.1373], ["Ge", 0.6264, 0.1236, 0.1373], ["Ge", 0.8736, 0.3764, 0.1373], ["Ge", 0.6264, 0.6236, 0.1373], ["Ge", 0.8736, 0.8764, 0.1373], ["Ge", 0.0046, 0.9959, 0.0903], ["Ge", 0.2493, 0.2466, 0.0914], ["Ge", 0.0005, 0.4976, 0.0887], ["Ge", 0.2481, 0.7519, 0.0892], ["Ge", 0.503, 0.9977, 0.0877], ["Ge", 0.7509, 0.247, 0.0872], ["Ge", 0.5097, 0.4907, 0.0927], ["Ge", 0.7508, 0.7495, 0.0907], ["Ge", 0.3667, 0.12, 0.0432], ["Ge", 0.3782, 0.6129, 0.0518], ["Ge", 0.8765, 0.1109, 0.043], ["Ge", 0.867, 0.6195, 0.0427], ["Si", 0.1251, 0.3665, 0.0462], ["Si", 0.1291, 0.8806, 0.0417], ["Si", 0.6262, 0.3748, 0.0418], ["Si", 0.6334, 0.8716, 0.0436], ["Si", 0.2271, 0.023, 0.9948], ["Si", 0.2691, 0.4768, 0.0095], ["Si", 0.7711, 0.9726, 0.9969], ["Si", 0.7214, 0.5203, 0.9966], ["Ge", 0.0163, 0.2263, 0.9979], ["Ge", 0.9797, 0.7682, 0.9991], ["Ge", 0.4693, 0.2717, 0.9995], ["Ge", 0.5154, 0.7209, 0.0063], ["O", 0.6137, 0.8947, 0.5587], ["O", 0.6402, 0.4928, 0.8469], ["O", 0.1026, 0.2301, 0.5653], ["Hf", 0.5624, 0.2968, 0.5395], ["O", 0.9962, 0.9096, 0.8641], ["O", 0.5969, 0.4381, 0.5709], ["O", 0.389, 0.3071, 0.5764], ["O", 0.2689, 0.2134, 0.796], ["Hf", 0.6322, 0.849, 0.8618], ["O", 0.6543, 0.6988, 0.7975], ["O", 0.1901, 0.5659, 0.9799], ["O", 0.0356, 0.3656, 0.785], ["Hf", 0.9177, 0.4194, 0.7385], ["O", 0.3178, 0.9467, 0.8523], ["Hf", 0.9786, 0.7251, 0.7076], ["O", 0.384, 0.0074, 0.749], ["O", 0.5737, 0.8175, 0.7241], ["O", 0.1265, 0.1195, 0.9811], ["O", 0.6646, 0.9697, 0.6538], ["O", 0.3686, 0.6885, 0.7196], ["O", 0.4448, 0.3826, 0.8417], ["O", 0.2185, 0.2776, 0.6578], ["O", 0.5221, 0.6646, 0.6254], ["O", 0.0863, 0.4814, 0.8913], ["O", 0.5243, 0.9579, 0.9004], ["Hf", 0.7233, 0.8706, 0.7623], ["O", 0.2434, 0.877, 0.6775], ["Hf", 0.3558, 0.7309, 0.6564], ["O", 0.562, 0.9241, 0.8079], ["O", 0.6051, 0.5497, 0.716], ["O", 0.2447, 0.758, 0.6025], ["Hf", 0.1607, 0.8487, 0.8333], ["O", 0.9566, 0.2691, 0.9469], ["O", 0.7367, 0.7193, 0.89], ["O", 0.8872, 0.561, 0.6939], ["O", 0.7541, 0.356, 0.7471], ["O", 0.207, 0.7226, 0.5076], ["O", 0.5213, 0.1579, 0.8468], ["Hf", 0.2107, 0.365, 0.5518], ["Hf", 0.9019, 0.7919, 0.9], ["O", 0.9168, 0.0522, 0.5121], ["Hf", 0.7722, 0.163, 0.7472], ["O", 0.2871, 0.9687, 0.952], ["O", 0.796, 0.8487, 0.8233], ["Hf", 0.2026, 0.9408, 0.7384], ["O", 0.1399, 0.1093, 0.722], ["O", 0.8992, 0.3671, 0.4801], ["O", 0.5073, 0.2133, 0.9485], ["Hf", 0.7321, 0.6042, 0.6707], ["O", 0.1234, 0.6059, 0.7127], ["Hf", 0.6006, 0.3595, 0.6985], ["O", 0.4136, 0.5917, 0.7966], ["O", 0.2902, 0.4486, 0.7303], ["Hf", 0.1658, 0.6319, 0.5605], ["O", 0.9835, 0.1586, 0.834], ["Hf", 0.4243, 0.0356, 0.8133], ["O", 0.3259, 0.5266, 0.5581], ["O", 0.9031, 0.1864, 0.6272], ["Hf", 0.0915, 0.1816, 0.7844], ["Hf", 0.7226, 0.9983, 0.5243], ["O", 0.1016, 0.4851, 0.5156], ["O", 0.9419, 0.6588, 0.8627], ["Hf", 0.0493, 0.2014, 0.675], ["O", 0.4689, 0.3705, 0.6533], ["Hf", 0.2409, 0.6234, 0.7657], ["O", 0.0546, 0.8434, 0.743], ["Hf", 0.5112, 0.9866, 0.7001], ["O", 0.5805, 0.0464, 0.4893], ["Hf", 0.1792, 0.6059, 0.9182], ["O", 0.1244, 0.1239, 0.4742], ["O", 0.7055, 0.2659, 0.8902], ["Hf", 0.9223, 0.8128, 0.5948], ["Hf", 0.784, 0.6039, 0.8339], ["O", 0.8034, 0.764, 0.7185], ["Hf", 0.4655, 0.5614, 0.8591], ["O", 0.0301, 0.38, 0.6869], ["O", 0.8247, 0.991, 0.586], ["O", 0.7646, 0.7322, 0.6221], ["O", 0.0834, 0.0612, 0.6356], ["O", 0.8992, 0.5624, 0.7828], ["O", 0.8548, 0.007, 0.7684], ["Hf", 0.3462, 0.3673, 0.7858], ["O", 0.1413, 0.0055, 0.7983], ["O", 0.4874, 0.7398, 0.8716], ["Hf", 0.1999, 0.9362, 0.6166], ["O", 0.7456, 0.9971, 0.8818], ["O", 0.0178, 0.7205, 0.9443], ["Hf", 0.454, 0.4961, 0.6027], ["O", 0.0016, 0.8002, 0.6503], ["O", 0.8627, 0.8733, 0.9715], ["O", 0.4752, 0.1461, 0.6777], ["O", 0.6257, 0.6308, 0.4794], ["O", 0.3394, 0.5537, 0.9017], ["O", 0.1164, 0.6749, 0.8121], ["Hf", 0.6115, 0.3099, 0.8269], ["Hf", 0.7322, 0.1205, 0.6291], ["Hf", 0.3698, 0.2105, 0.6329], ["O", 0.2171, 0.7709, 0.8911], ["O", 0.7824, 0.4686, 0.9527], ["O", 0.22, 0.4813, 0.8103], ["O", 0.3167, 0.0594, 0.6053], ["Hf", 0.3729, 0.858, 0.9117], ["O", 0.6207, 0.1658, 0.584], ["Hf", 0.6116, 0.1165, 0.9116], ["O", 0.4586, 0.879, 0.6476], ["Hf", 0.525, 0.6673, 0.7523], ["O", 0.3852, 0.8774, 0.4777], ["O", 0.3262, 0.5582, 0.6477], ["O", 0.6481, 0.0312, 0.7387], ["Hf", 0.8467, 0.3582, 0.9098], ["O", 0.2759, 0.3025, 0.4972], ["O", 0.2677, 0.8088, 0.7805], ["O", 0.6217, 0.6176, 0.9827], ["O", 0.9424, 0.2124, 0.7317], ["Hf", 0.992, 0.0983, 0.5753], ["O", 0.7027, 0.4433, 0.6539], ["O", 0.7146, 0.2304, 0.5086], ["Hf", 0.6104, 0.8309, 0.6154], ["O", 0.4353, 0.7693, 0.9613], ["O", 0.362, 0.3864, 0.9855], ["O", 0.7003, 0.0581, 0.9644], ["Hf", 0.0429, 0.5097, 0.8295], ["O", 0.7389, 0.1816, 0.8099], ["O", 0.8707, 0.4432, 0.8542], ["Hf", 0.1878, 0.4618, 0.671], ["O", 0.5249, 0.3229, 0.7639], ["O", 0.0595, 0.9269, 0.5721], ["O", 0.7035, 0.2111, 0.6853], ["O", 0.5074, 0.3938, 0.4894], ["O", 0.9947, 0.6826, 0.5658], ["O", 0.1419, 0.4786, 0.6052], ["Hf", 0.8684, 0.0269, 0.8343], ["O", 0.776, 0.8504, 0.4946]]}, "structure_after_r2scan": {"lattice_angstrom": [[11.229, 0.0, 0.0], [0.0, 11.229, 0.0], [0.0, 0.0, 30.672]], "sites_fractional": [["Ge", 0.0042, 0.0378, 0.459], ["Ge", 0.2278, 0.2322, 0.4507], ["Ge", 0.0059, 0.4731, 0.4643], ["Ge", 0.2711, 0.785, 0.4582], ["Ge", 0.4882, 0.9758, 0.4482], ["Ge", 0.7723, 0.2843, 0.4613], ["Ge", 0.5332, 0.5233, 0.4527], ["Ge", 0.7258, 0.7418, 0.4559], ["Ge", 0.376, 0.1247, 0.4096], ["Ge", 0.3685, 0.6247, 0.4155], ["Ge", 0.862, 0.1319, 0.4116], ["Ge", 0.8854, 0.6254, 0.4202], ["Si", 0.1233, 0.375, 0.4085], ["Si", 0.1235, 0.8882, 0.4153], ["Si", 0.6433, 0.3892, 0.4092], ["Si", 0.6227, 0.8657, 0.4045], ["Si", 0.2473, 0.0015, 0.3662], ["Si", 0.2495, 0.5002, 0.367], ["Si", 0.7472, 0.9985, 0.3656], ["Si", 0.7641, 0.5084, 0.3663], ["Ge", 0.9964, 0.2506, 0.3652], ["Ge", 0.0046, 0.7541, 0.3699], ["Ge", 0.5081, 0.2569, 0.3676], ["Ge", 0.4928, 0.7418, 0.3644], ["Ge", 0.1264, 0.1236, 0.3203], ["Ge", 0.3736, 0.3764, 0.3203], ["Ge", 0.1264, 0.6236, 0.3203], ["Ge", 0.3736, 0.8764, 0.3203], ["Ge", 0.6264, 0.1236, 0.3203], ["Ge", 0.8736, 0.3764, 0.3203], ["Ge", 0.6264, 0.6236, 0.3203], ["Ge", 0.8736, 0.8764, 0.3203], ["Ge", 0.0014, 0.9986, 0.2736], ["Ge", 0.2486, 0.2514, 0.2736], ["Ge", 0.0014, 0.4986, 0.2736], ["Ge", 0.2486, 0.7514, 0.2736], ["Ge", 0.5014, 0.9986, 0.2736], ["Ge", 0.7486, 0.2514, 0.2736], ["Ge", 0.5014, 0.4986, 0.2736], ["Ge", 0.7486, 0.7514, 0.2736], ["Ge", 0.3736, 0.1236, 0.2278], ["Ge", 0.3736, 0.6236, 0.2278], ["Ge", 0.8736, 0.1236, 0.2278], ["Ge", 0.8736, 0.6236, 0.2278], ["Si", 0.1264, 0.3764, 0.2278], ["Si", 0.1264, 0.8764, 0.2278], ["Si", 0.6264, 0.3764, 0.2278], ["Si", 0.6264, 0.8764, 0.2278], ["Si", 0.2486, 0.9986, 0.1831], ["Si", 0.2486, 0.4986, 0.1831], ["Si", 0.7486, 0.9986, 0.1831], ["Si", 0.7486, 0.4986, 0.1831], ["Ge", 0.0014, 0.2514, 0.183], ["Ge", 0.0014, 0.7514, 0.183], ["Ge", 0.5014, 0.2514, 0.183], ["Ge", 0.5014, 0.7514, 0.183], ["Ge", 0.1264, 0.1236, 0.1373], ["Ge", 0.3736, 0.3764, 0.1373], ["Ge", 0.1264, 0.6236, 0.1373], ["Ge", 0.3736, 0.8764, 0.1373], ["Ge", 0.6264, 0.1236, 0.1373], ["Ge", 0.8736, 0.3764, 0.1373], ["Ge", 0.6264, 0.6236, 0.1373], ["Ge", 0.8736, 0.8764, 0.1373], ["Ge", 0.0024, 0.9984, 0.0902], ["Ge", 0.2484, 0.2472, 0.0915], ["Ge", 0.9994, 0.4987, 0.0891], ["Ge", 0.247, 0.7527, 0.0899], ["Ge", 0.5016, 0.9991, 0.0883], ["Ge", 0.7492, 0.2487, 0.0879], ["Ge", 0.5064, 0.4943, 0.0928], ["Ge", 0.7495, 0.7505, 0.0904], ["Ge", 0.3668, 0.1215, 0.0428], ["Ge", 0.3745, 0.6157, 0.0506], ["Ge", 0.8739, 0.1152, 0.0424], ["Ge", 0.8663, 0.6197, 0.0419], ["Si", 0.1233, 0.3682, 0.0463], ["Si", 0.1288, 0.883, 0.0417], ["Si", 0.6242, 0.3771, 0.0425], ["Si", 0.6297, 0.8735, 0.0432], ["Si", 0.2249, 0.0264, 0.9952], ["Si", 0.2664, 0.4771, 0.009], ["Si", 0.7674, 0.9763, 0.9972], ["Si", 0.7173, 0.5229, 0.9974], ["Ge", 0.0152, 0.2302, 0.998], ["Ge", 0.9788, 0.7712, 0.0003], ["Ge", 0.4688, 0.275, 0.0004], ["Ge", 0.5116, 0.7252, 0.0054], ["O", 0.6103, 0.9168, 0.5576], ["O", 0.6351, 0.505, 0.8479], ["O", 0.0927, 0.2502, 0.5636], ["Hf", 0.5555, 0.3147, 0.5398], ["O", 0.9951, 0.9187, 0.8647], ["O", 0.5941, 0.4576, 0.5688], ["O", 0.3835, 0.3334, 0.5743], ["O", 0.2583, 0.2329, 0.7931], ["Hf", 0.6309, 0.8607, 0.8588], ["O", 0.649, 0.7119, 0.7988], ["O", 0.1881, 0.5648, 0.9786], ["O", 0.0296, 0.3813, 0.7837], ["Hf", 0.9157, 0.4388, 0.7358], ["O", 0.315, 0.9583, 0.8513], ["Hf", 0.9792, 0.7458, 0.7016], ["O", 0.3798, 0.0218, 0.7489], ["O", 0.5742, 0.8354, 0.7231], ["O", 0.1248, 0.1231, 0.9811], ["O", 0.66, 0.9921, 0.6519], ["O", 0.3674, 0.7073, 0.7177], ["O", 0.4329, 0.399, 0.8396], ["O", 0.22, 0.2935, 0.653], ["O", 0.5191, 0.685, 0.6239], ["O", 0.0912, 0.4958, 0.8883], ["O", 0.5225, 0.9669, 0.8988], ["Hf", 0.7249, 0.891, 0.7594], ["O", 0.2383, 0.8966, 0.6757], ["Hf", 0.352, 0.7499, 0.6546], ["O", 0.5589, 0.9393, 0.806], ["O", 0.604, 0.572, 0.7153], ["O", 0.2396, 0.7764, 0.6009], ["Hf", 0.1591, 0.8622, 0.832], ["O", 0.9533, 0.2758, 0.9472], ["O", 0.7372, 0.7352, 0.889], ["O", 0.8839, 0.5825, 0.6926], ["O", 0.7533, 0.3775, 0.7413], ["O", 0.2027, 0.7375, 0.506], ["O", 0.5131, 0.1708, 0.8472], ["Hf", 0.2058, 0.3808, 0.5493], ["Hf", 0.9026, 0.8001, 0.9012], ["O", 0.9159, 0.058, 0.509], ["Hf", 0.7675, 0.1844, 0.7448], ["O", 0.2868, 0.9737, 0.9523], ["O", 0.7946, 0.8626, 0.8199], ["Hf", 0.1974, 0.9604, 0.7366], ["O", 0.1352, 0.1279, 0.72], ["O", 0.8963, 0.3676, 0.4819], ["O", 0.5079, 0.2164, 0.9494], ["Hf", 0.7283, 0.6268, 0.6691], ["O", 0.122, 0.6259, 0.7086], ["Hf", 0.5976, 0.3831, 0.6968], ["O", 0.408, 0.6108, 0.7951], ["O", 0.2879, 0.4662, 0.7269], ["Hf", 0.164, 0.6489, 0.5591], ["O", 0.9743, 0.1763, 0.8327], ["Hf", 0.421, 0.0476, 0.8127], ["O", 0.3222, 0.5471, 0.5557], ["O", 0.8953, 0.2055, 0.6264], ["Hf", 0.0823, 0.199, 0.7822], ["Hf", 0.7251, 0.0047, 0.5195], ["O", 0.0983, 0.4973, 0.5125], ["O", 0.9408, 0.6718, 0.8621], ["Hf", 0.0475, 0.2204, 0.6719], ["O", 0.4671, 0.3904, 0.6515], ["Hf", 0.2364, 0.6418, 0.7623], ["O", 0.0502, 0.8617, 0.7388], ["Hf", 0.5069, 0.005, 0.6997], ["O", 0.5869, 0.0507, 0.4838], ["Hf", 0.1804, 0.6161, 0.9181], ["O", 0.1255, 0.1288, 0.4743], ["O", 0.6995, 0.2765, 0.8897], ["Hf", 0.9177, 0.8305, 0.5895], ["Hf", 0.7809, 0.6147, 0.8342], ["O", 0.8052, 0.787, 0.7157], ["Hf", 0.4615, 0.5752, 0.8571], ["O", 0.0305, 0.3986, 0.6849], ["O", 0.8147, 0.0196, 0.5824], ["O", 0.7619, 0.7561, 0.6205], ["O", 0.0764, 0.0798, 0.6327], ["O", 0.8922, 0.5744, 0.7829], ["O", 0.8524, 0.0291, 0.7677], ["Hf", 0.3404, 0.3835, 0.7824], ["O", 0.1306, 0.0198, 0.7972], ["O", 0.4855, 0.7533, 0.8693], ["Hf", 0.193, 0.954, 0.6143], ["O", 0.7435, 0.0138, 0.8776], ["O", 0.0183, 0.7268, 0.9451], ["Hf", 0.4508, 0.5162, 0.6004], ["O", 0.0009, 0.8227, 0.6447], ["O", 0.8613, 0.8771, 0.9727], ["O", 0.4604, 0.1623, 0.6799], ["O", 0.6224, 0.637, 0.4792], ["O", 0.341, 0.5676, 0.9016], ["O", 0.1104, 0.6928, 0.809], ["Hf", 0.6, 0.3238, 0.8278], ["Hf", 0.7205, 0.1437, 0.6265], ["Hf", 0.3788, 0.2251, 0.6288], ["O", 0.2147, 0.7811, 0.8896], ["O", 0.7775, 0.4716, 0.953], ["O", 0.2149, 0.4998, 0.8061], ["O", 0.3112, 0.0761, 0.6034], ["Hf", 0.3721, 0.8659, 0.9106], ["O", 0.5804, 0.1962, 0.5931], ["Hf", 0.6101, 0.1239, 0.9107], ["O", 0.4557, 0.8979, 0.6474], ["Hf", 0.5223, 0.6873, 0.7518], ["O", 0.3878, 0.8811, 0.4772], ["O", 0.3235, 0.5775, 0.6451], ["O", 0.6472, 0.0491, 0.7367], ["Hf", 0.8431, 0.3643, 0.9094], ["O", 0.2743, 0.3073, 0.4973], ["O", 0.2623, 0.8263, 0.7781], ["O", 0.6189, 0.621, 0.9832], ["O", 0.9387, 0.2317, 0.729], ["Hf", 0.9839, 0.1181, 0.5736], ["O", 0.6989, 0.4673, 0.6518], ["O", 0.7096, 0.2331, 0.5128], ["Hf", 0.6062, 0.8521, 0.6139], ["O", 0.4333, 0.7727, 0.9595], ["O", 0.36, 0.3869, 0.9855], ["O", 0.7004, 0.0581, 0.9623], ["Hf", 0.0407, 0.5265, 0.8277], ["O", 0.7254, 0.2115, 0.8054], ["O", 0.8696, 0.458, 0.8563], ["Hf", 0.1889, 0.4751, 0.6677], ["O", 0.5209, 0.3446, 0.7627], ["O", 0.053, 0.9467, 0.5693], ["O", 0.692, 0.2292, 0.6833], ["O", 0.5026, 0.404, 0.4884], ["O", 0.9907, 0.6985, 0.5635], ["O", 0.1394, 0.4971, 0.6029], ["Hf", 0.8754, 0.0329, 0.8336], ["O", 0.7764, 0.8485, 0.4961]]}, "definitions": "The barrier for holes is the channel's valence edge less the insulator's, and that for electrons is the insulator's conduction edge less the channel's. By our own rule, the glass's valence edge passes over one filled level for every 20 anions, which in oxides usually puts it 0.2 to 0.7 eV under the highest, and with nitrogen can put it further. Its conduction edge passes over up to as many empty levels that are spread over fewer than ten atoms.", "run_times": ["r²SCAN and HSE06 on the channel's crystal in our DFT code (8 atoms): 227 s on 16 vCPUs (AMD EPYC).", "melt, quench and vibrations of the glass with PET-MAD, 6 runs (99 atoms): 858 to 1,550 s each on 4 vCPUs (AMD EPYC, Intel Xeon).", "r²SCAN relaxation of the glass in our DFT code, 6 runs (99 atoms): 121 to 575 s each on 16 vCPUs (AMD EPYC, Intel Xeon).", "levels of the glass in our DFT code, once with HSE06 and twice with dielectric-dependent PBE0, 6 runs (99 atoms): 457 to 883 s each on 16 vCPUs (AMD EPYC, Intel Xeon).", "melt and quench of the insulator on the channel with PET-MAD, 10 runs (221 atoms): 556 to 1,309 s each on 16 vCPUs (AMD EPYC, Intel Xeon).", "r²SCAN relaxation of the stack in our DFT code, 10 runs (221 atoms): 280 to 416 s each on 16 vCPUs (AMD EPYC, Intel Xeon)."]}